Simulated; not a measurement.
{"material": "amorphous SiO₂/largely crystalline HfO₂ with an oxide layer of 75% P and 25% Zr", "family": "dipole layers between amorphous silica and largely crystalline hafnia", "design": {"dopant": "Zr", "codopant": "P", "share": 75}, "added_cations_1e14_per_cm2": {"P": 5.44, "Zr": 1.81}, "method": "Learned potentials made this structure. NEP89 quenched the two films, and PET-MAD relaxed them, and then, with every mass set to 25 u, melted the middle of the stack at 5000 K, held it at 3200 K for 4.5 ps, cooled it to 1400 K in 9 ps and then to 100 K, and relaxed it. r²SCAN at 500 eV (PAW, Γ point, dipole correction) then relaxed it for up to 12 steps, towards 0.12 eV/Å. Atoms tagged 0 stayed where the potentials put them, and those tagged 2 moved as one body. The undoped stacks' and crystalline oxides' values were calculated beforehand in the DFT code, with the same PAW files. A threshold shift is the vacuum step of a blank, which is the same stack with a layer of HfO₂, less this stack's. In trials with P alone, no chain of bonds joined the silica to the hafnia in 3 of 16 cells. The shift of such a cell is that of two separate faces with the oxide between them, and not of a bonded gate stack.", "check_against_measurements": "This method missed its check: for six elements, differences between mean shifts were 0.32 V off, where 0.25 was allowed and predicting no change gives 0.44. That supports a large change's direction, and not its size. The other quantities are unchecked. No measured shift was compared for P. No measured shift was compared for Zr.", "limits": "There is no silicon channel, gate metal or fixed charge, and the layer was put at the interface by hand. The potentials have no explicit long-range electrostatics. PET-MAD's energies favour large dipoles more than r²SCAN's do, so it probably exaggerates differences between layers. The slab's free faces can set its gap. The melt's height is fixed by an assumed volume for each oxide, which the added thickness mostly repeats.", "note": "This is one small glass. Its step scatters from glass to glass by 0.6 to 1.2 V, depending on the layer, so only the mean of many is a prediction. A state's shares are as the DFT code divides it among the atoms, and another division would give other shares.", "zero_of_the_shifts": "The blank only adds HfO₂ to HfO₂, which should shift nothing, yet its vacuum step lies 0.26 ± 0.05 V from that of the stack with no layer, for an unknown cause. So the zero of these shifts is unsure by about that much, and those from the blank were mostly more negative than the measured ones.", "threshold_shift_of_all_cells_V": {"mean": -0.471, "standard_error": 0.108, "cells": 128, "mean_from_the_stack_with_no_layer": -0.206}, "r2SCAN": {"vacuum_step_hafnia_less_silica_eV": -0.534, "slab_gap_eV": 4.086, "highest_filled_state_shares": {"Si": 0.0, "O": 0.94, "Hf": 0.06, "P": 0.0, "Zr": 0.0}, "lowest_empty_state_shares": {"Si": 0.01, "O": 0.31, "Hf": 0.0, "P": 0.02, "Zr": 0.65}, "threshold_shift_V": -0.427, "largest_force_left_eV_per_angstrom": 0.108, "dopants": {"P": {"effective_coordination_number": 3.92, "oxygen_bond_angstrom": 1.536, "share_of_its_oxygens_on_Si": 0.09, "share_of_its_oxygens_on_Hf": 0.55}, "Zr": {"effective_coordination_number": 4.4, "oxygen_bond_angstrom": 2.017, "share_of_its_oxygens_on_Si": 0.44, "share_of_its_oxygens_on_Hf": 0.0}}, "Si_O_Si_bridges": 44, "oxygens_on_one_Si": 8, "O_O_bonds": 0}, "structure_from_the_learned_potentials": {"cell_angstrom": [10.5, 10.5, 30.0], "elements": "Si O Si O O Si Si O Si O O O O Si O Si O O O O Si O Si O O Si Si Si O O O O Si O O Si O O O Si O O O Si O Si O O O O O O O Si Si O O O O O O O Si Si Si O Si O O Si O O Hf Hf Hf Hf Hf O O O Hf Hf O Hf Hf O O O O O O Hf O O O O O O Hf Hf O Hf O O O O O O Hf O O O Hf O Hf O Hf Hf O O O O O Hf O Hf O O O O O Hf Hf O Hf Hf O O O O O O O O O P P O O O O P O O O P O P O O O O Zr O O O O Zr P O O", "tags": "111100101001000000000101111000010101001010100010101100110001111111110011222122222111221121121212111112121112121222121121221212121221122121112122111111111111111111111111111", "positions_angstrom": [[7.128, 4.777, 9.056], [9.051, 8.999, 12.706], [0.856, 1.178, 11.478], [0.804, 10.291, 12.368], [0.617, 8.298, 5.697], [5.634, 7.336, 8.377], [5.978, 3.807, 11.723], [6.863, 6.361, 8.827], [0.004, 8.938, 11.943], [8.092, 10.269, 7.773], [0.619, 5.64, 5.832], [4.75, 7.809, 9.633], [3.835, 1.949, 5.206], [0.667, 4.243, 6.662], [4.625, 6.351, 7.551], [8.202, 0.136, 6.178], [4.425, 3.103, 7.448], [7.179, 9.641, 5.366], [0.771, 4.534, 8.261], [8.822, 2.155, 8.407], [4.677, 1.736, 8.286], [5.984, 4.272, 10.127], [8.435, 2.931, 7.04], [2.384, 8.956, 9.683], [5.785, 4.922, 12.902], [1.43, 4.964, 15.272], [3.748, 1.735, 11.279], [1.352, 7.004, 6.292], [7.817, 1.752, 6.055], [5.42, 7.312, 5.205], [9.778, 3.491, 6.34], [10.343, 9.025, 10.321], [3.579, 0.453, 5.849], [7.374, 2.945, 11.908], [2.006, 3.444, 6.23], [3.229, 7.683, 10.248], [9.753, 10.49, 5.698], [1.272, 7.04, 7.926], [3.559, 7.891, 11.811], [5.799, 8.831, 5.771], [4.327, 0.298, 11.758], [2.869, 7.014, 5.744], [2.221, 1.975, 11.818], [7.788, 0.97, 8.821], [6.238, 1.427, 8.61], [0.658, 9.84, 6.194], [8.473, 4.501, 9.933], [2.009, 0.063, 5.64], [10.14, 6.419, 9.657], [0.725, 9.852, 7.803], [7.992, 0.741, 10.411], [7.996, 0.756, 13.019], [3.978, 0.544, 7.427], [3.627, 3.347, 6.052], [0.116, 6.042, 12.644], [1.008, 0.762, 9.916], [5.976, 8.555, 7.364], [4.214, 4.76, 5.453], [7.401, 4.099, 7.563], [0.691, 7.55, 12.39], [3.008, 4.964, 14.828], [3.859, 1.841, 9.673], [9.504, 5.404, 10.732], [1.077, 5.956, 9.062], [8.343, 1.673, 11.707], [4.679, 2.873, 11.931], [0.994, 9.73, 9.375], [0.416, 4.892, 11.454], [4.566, 9.791, 5.288], [4.319, 6.324, 5.948], [9.943, 1.98, 11.722], [2.414, 6.274, 9.978], [6.874, 4.366, 23.263], [9.462, 2.613, 24.362], [4.211, 9.615, 24.355], [0.291, 2.958, 17.539], [9.464, 9.612, 24.359], [8.315, 0.866, 24.787], [5.465, 6.114, 22.779], [2.744, 6.115, 22.974], [1.628, 4.366, 23.266], [2.731, 7.605, 19.73], [3.823, 2.608, 20.113], [9.59, 2.469, 20.764], [9.461, 6.112, 24.361], [5.505, 4.368, 24.738], [7.912, 2.563, 19.711], [1.612, 4.458, 21.173], [0.255, 7.868, 24.728], [7.858, 9.946, 18.842], [6.175, 0.8, 21.015], [1.628, 7.866, 23.258], [0.081, 9.918, 19.495], [8.314, 4.366, 24.79], [4.017, 5.808, 19.577], [0.254, 4.361, 24.736], [6.947, 1.83, 16.599], [3.238, 10.185, 20.186], [10.385, 6.597, 17.788], [2.734, 4.255, 19.571], [2.372, 3.102, 17.957], [6.877, 7.861, 23.26], [6.688, 6.122, 18.68], [2.741, 2.618, 22.978], [4.268, 0.474, 17.777], [1.51, 6.012, 19.164], [4.303, 7.779, 21.033], [0.216, 2.608, 22.78], [2.732, 1.246, 18.979], [7.995, 6.112, 22.968], [6.187, 9.726, 16.677], [5.462, 2.624, 22.778], [6.878, 0.866, 23.26], [2.741, 9.616, 22.966], [8.809, 9.38, 20.401], [5.504, 0.867, 24.727], [8.171, 0.106, 16.97], [5.113, 9.62, 20.71], [8.315, 7.858, 24.787], [9.337, 4.424, 21.146], [7.99, 2.617, 22.973], [3.064, 7.869, 24.785], [9.03, 0.633, 21.264], [4.212, 2.617, 24.364], [6.894, 8.099, 21.029], [1.625, 0.865, 23.26], [5.045, 8.799, 18.756], [3.064, 0.864, 24.786], [6.1, 6.209, 16.206], [0.213, 9.617, 22.774], [5.505, 7.866, 24.731], [5.772, 6.352, 20.528], [6.063, 2.692, 20.249], [3.064, 4.369, 24.795], [4.213, 6.116, 24.364], [0.047, 5.869, 20.752], [5.464, 9.611, 22.771], [5.578, 3.142, 18.257], [1.472, 0.279, 17.619], [6.346, 4.5, 21.083], [0.22, 6.111, 22.781], [9.924, 9.22, 17.153], [0.255, 0.861, 24.734], [7.987, 9.613, 22.978], [4.352, 7.486, 14.49], [4.913, 9.619, 17.448], [8.004, 9.788, 13.53], [1.15, 6.021, 16.45], [10.086, 4.655, 18.302], [3.867, 8.698, 16.681], [8.312, 9.836, 14.994], [7.159, 5.862, 17.253], [1.478, 7.647, 21.159], [1.447, 8.323, 18.184], [9.014, 6.123, 12.13], [3.349, 8.512, 15.172], [0.763, 2.18, 19.616], [0.577, 9.621, 18.078], [0.497, 5.47, 14.042], [7.446, 4.287, 17.071], [8.48, 6.55, 16.964], [6.665, 9.147, 13.172], [4.903, 5.37, 14.674], [9.498, 1.519, 17.207], [1.932, 8.195, 15.141], [0.846, 3.532, 15.73], [5.425, 3.655, 15.765], [4.664, 9.188, 12.78], [6.306, 3.148, 16.913], [3.77, 9.829, 14.447], [9.567, 7.327, 19.716]]}, "structure_after_r2SCAN": {"cell_angstrom": [10.5, 10.5, 30.0], "elements": "Si O Si O O Si Si O Si O O O O Si O Si O O O O Si O Si O O Si Si Si O O O O Si O O Si O O O Si O O O Si O Si O O O O O O O Si Si O O O O O O O Si Si Si O Si O O Si O O Hf Hf Hf Hf Hf O O O Hf Hf O Hf Hf O O O O O O Hf O O O O O O Hf Hf O Hf O O O O O O Hf O O O Hf O Hf O Hf Hf O O O O O Hf O Hf O O O O O Hf Hf O Hf Hf O O O O O O O O O P P O O O O P O O O P O P O O O O Zr O O O O Zr P O O", "tags": "111100101001000000000101111000010101001010100010101100110001111111110011222122222111221121121212111112121112121222121121221212121221122121112122111111111111111111111111111", "positions_angstrom": [[7.135, 4.774, 9.053], [9.084, 8.893, 12.585], [0.939, 1.084, 11.512], [0.882, 10.173, 12.365], [0.617, 8.298, 5.697], [5.634, 7.336, 8.377], [6.068, 3.684, 11.697], [6.863, 6.361, 8.827], [0.078, 8.828, 11.921], [8.092, 10.269, 7.773], [0.619, 5.64, 5.832], [4.78, 7.792, 9.651], [3.835, 1.949, 5.206], [0.667, 4.243, 6.662], [4.625, 6.351, 7.551], [8.202, 0.136, 6.178], [4.425, 3.103, 7.448], [7.179, 9.641, 5.366], [0.771, 4.534, 8.261], [8.822, 2.155, 8.407], [4.677, 1.736, 8.286], [6.024, 4.203, 10.119], [8.435, 2.931, 7.04], [2.447, 8.92, 9.631], [5.873, 4.793, 12.868], [1.504, 4.631, 15.184], [3.816, 1.615, 11.29], [1.352, 7.004, 6.292], [7.817, 1.752, 6.055], [5.42, 7.312, 5.205], [9.778, 3.491, 6.34], [10.431, 8.948, 10.302], [3.579, 0.453, 5.849], [7.491, 2.875, 11.873], [2.006, 3.444, 6.23], [3.249, 7.641, 10.232], [9.753, 10.49, 5.698], [1.272, 7.04, 7.926], [3.541, 7.79, 11.805], [5.799, 8.831, 5.771], [4.33, 0.142, 11.738], [2.869, 7.014, 5.744], [2.303, 1.877, 11.863], [7.788, 0.97, 8.821], [6.238, 1.427, 8.61], [0.658, 9.84, 6.194], [8.493, 4.492, 9.897], [2.009, 0.063, 5.64], [10.138, 6.417, 9.65], [0.725, 9.852, 7.803], [8.037, 0.684, 10.392], [8.058, 0.639, 13.003], [3.978, 0.544, 7.427], [3.627, 3.347, 6.052], [0.2, 5.9, 12.614], [1.082, 0.706, 9.939], [5.976, 8.555, 7.364], [4.214, 4.76, 5.453], [7.401, 4.099, 7.563], [0.737, 7.429, 12.387], [3.087, 4.632, 14.75], [3.882, 1.794, 9.687], [9.535, 5.362, 10.708], [1.078, 5.949, 9.062], [8.422, 1.574, 11.709], [4.824, 2.689, 11.933], [1.049, 9.692, 9.362], [0.472, 4.822, 11.346], [4.566, 9.791, 5.288], [4.319, 6.324, 5.948], [10.02, 1.871, 11.744], [2.437, 6.24, 9.942], [7.018, 3.884, 23.158], [9.605, 2.131, 24.256], [4.354, 9.134, 24.249], [0.378, 2.606, 17.443], [9.607, 9.131, 24.254], [8.458, 0.385, 24.682], [5.608, 5.632, 22.673], [2.887, 5.633, 22.869], [1.771, 3.884, 23.16], [2.843, 7.171, 19.628], [3.918, 2.163, 19.995], [9.673, 1.993, 20.678], [9.604, 5.63, 24.256], [5.649, 3.887, 24.633], [8.002, 2.101, 19.616], [1.77, 3.997, 21.05], [0.398, 7.386, 24.622], [7.961, 9.534, 18.759], [6.261, 0.347, 20.901], [1.771, 7.384, 23.152], [0.181, 9.491, 19.405], [8.457, 3.884, 24.684], [4.168, 5.386, 19.447], [0.398, 3.88, 24.63], [7.042, 1.492, 16.496], [3.314, 9.733, 20.081], [10.482, 6.238, 17.72], [2.891, 3.847, 19.44], [2.438, 2.69, 17.862], [7.02, 7.379, 23.154], [6.826, 5.739, 18.597], [2.884, 2.136, 22.872], [4.367, 0.109, 17.717], [1.648, 5.579, 19.045], [4.421, 7.329, 20.925], [0.36, 2.126, 22.674], [2.778, 0.811, 18.916], [8.139, 5.63, 22.862], [6.268, 9.393, 16.556], [5.605, 2.142, 22.673], [7.021, 0.384, 23.154], [2.884, 9.135, 22.861], [8.905, 8.922, 20.312], [5.647, 0.386, 24.621], [8.262, -0.236, 16.92], [5.2, 9.179, 20.627], [8.458, 7.377, 24.682], [9.47, 3.947, 21.072], [8.133, 2.136, 22.868], [3.208, 7.388, 24.679], [9.109, 0.163, 21.189], [4.355, 2.136, 24.259], [7.023, 7.641, 20.925], [1.768, 0.384, 23.155], [5.208, 8.436, 18.66], [3.208, 0.382, 24.68], [6.194, 5.895, 16.152], [0.356, 9.135, 22.669], [5.648, 7.384, 24.625], [5.894, 5.9, 20.443], [6.149, 2.241, 20.147], [3.207, 3.887, 24.69], [4.356, 5.634, 24.258], [0.183, 5.377, 20.644], [5.607, 9.13, 22.666], [5.673, 2.799, 18.162], [1.578, -0.169, 17.513], [6.46, 4.034, 20.974], [0.363, 5.629, 22.675], [10.007, 8.807, 17.068], [0.398, 0.379, 24.628], [8.13, 9.131, 22.872], [4.418, 7.21, 14.425], [5.024, 9.268, 17.374], [8.062, 9.652, 13.462], [1.245, 5.667, 16.374], [10.188, 4.281, 18.247], [3.954, 8.342, 16.636], [8.428, 9.613, 14.907], [7.274, 5.503, 17.166], [1.614, 7.168, 21.062], [1.529, 7.894, 18.103], [9.083, 5.993, 12.154], [3.408, 8.197, 15.138], [0.822, 1.722, 19.499], [0.669, 9.197, 17.987], [0.612, 5.212, 13.947], [7.544, 3.936, 16.95], [8.594, 6.18, 16.857], [6.712, 9.04, 13.109], [4.976, 5.085, 14.653], [9.607, 1.142, 17.133], [1.994, 7.868, 15.104], [0.892, 3.202, 15.611], [5.506, 3.329, 15.672], [4.697, 9.038, 12.774], [6.392, 2.806, 16.813], [3.79, 9.556, 14.452], [9.7, 6.881, 19.649]]}, "run_times": ["melt and quench of 2 cells with the learned potential PET-MAD, 64 runs (171 atoms): 2,041 to 5,690 s each on 4 vCPUs (AMD EPYC, Intel Xeon).", "r²SCAN relaxation, 128 runs (171 atoms): 149 to 889 s each on 16 vCPUs (AMD EPYC, Intel Xeon).", "HSE06 single point, 4 runs (171 atoms): 454 to 640 s each on 16 vCPUs (AMD EPYC, Intel Xeon)."]}